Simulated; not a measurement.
{"material": "amorphous Sc₀.₆Mg₀.₄O₁.₃ on GaN", "family": "amorphous insulators on GaN and silicon carbide", "design": {"channel": "GaN", "host": "Sc", "guest": "Mg", "share": 0.4, "nitrogen": 0}, "what": "one cell of amorphous Sc₀.₆Mg₀.₄O₁.₃", "formula": "Mg20Sc30O65", "method": "Quenched from the melt with the learned potential PET-MAD, which also gave the vibrations, and relaxed with its cell in r²SCAN (our DFT code). The gap with vibrations is from one snapshot, so its difference from the gap at rest is noisy. A gap is at Γ. It passes over one filled level for every 20 anions, and up to as many empty ones that are spread over fewer than ten atoms. The optical permittivity is from r²SCAN in VASP.", "check_against_measurements": {"summary": "Barriers for holes were compared with 18 photoemission values from three groups, mostly of simple oxides on GaN. A change of insulator within one group's values was 0.63 eV off, against 1.03 eV for predicting no change, but among the metal oxides alone it was hardly better than predicting no change. Barriers for electrons failed the same check (1.6 eV off, no better than no change), and oxynitrides, the interface's own dipole and the other properties are unchecked.", "properties": {"barrier for holes": {"bar": "missed, with an error in a change of 0.63 eV, where 0.5 was allowed and predicting no change gives 1.03", "least_change_taken_as_resolved": "0.65 eV"}}, "failed": {"barrier for electrons": "an error in a change of 1.63 eV, against a bar of 0.50 and 1.60 for predicting no change"}}, "known_limit": "Against 12 measured cases on GaN and SiC, ten of this method's conduction edges were within about 0.8 eV, as often high as low. MgO's was about 3 eV too low, and that of an oxide of Al and Ti 1.5 eV too high. So a change in the barrier for electrons between insulators was no better than predicting none.", "caveats": ["By our own rule, a cell is partly crystallised if its cations' strongest Bragg peak is over half a perfect crystal's. Glassy ones have 0.15 to 0.4 of it, and some lie between.", "The hybrid's gaps of these glasses can miss those of real films by about 2 eV either way. Silica's is 9.9 eV against a measured 8.9 (Afanas'ev and Stesmans, 2000), and MgO's barriers on GaN are 2.3 eV for holes and 0.1 for electrons, against a measured 1.2 and 2.8 (Supardan and colleagues, 2019)."], "quench_ps": 13.8, "partly_crystallised": false, "density_g_cm3": 3.361, "optical_permittivity_zz": 3.695, "gap_ev": {"r2scan": 4.42, "hse06": 5.464, "dielectric_dependent_pbe0": 6.4, "dielectric_dependent_pbe0_with_vibrations": 6.022}, "cations": {"Mg": {"anions_around": 4.5, "median_bond_angstrom": 2.022}, "Sc": {"anions_around": 5.8, "median_bond_angstrom": 2.115}}, "largest_force_left_ev_angstrom": 0.016, "structure_from_learned_potential": {"lattice_angstrom": [[11.243, 0.0, 0.0], [0.0, 11.243, 0.0], [0.0, 0.0, 11.243]], "sites_fractional": [["O", 0.4368, 0.849, 0.5264], ["Mg", 0.523, 0.4272, 0.1714], ["O", 0.1521, 0.3127, 0.9956], ["O", 0.9589, 0.3835, 0.2313], ["Mg", 0.6082, 0.469, 0.4645], ["O", 0.5726, 0.5083, 0.6423], ["Sc", 0.7834, 0.1544, 0.4566], ["Sc", 0.3515, 0.8107, 0.3686], ["Sc", 0.0447, 0.0536, 0.4221], ["Sc", 0.396, 0.478, 0.7063], ["O", 0.2293, 0.3841, 0.3104], ["Mg", 0.5913, 0.6293, 0.7776], ["O", 0.2507, 0.6611, 0.3957], ["Sc", 0.4714, 0.8628, 0.7506], ["O", 0.0536, 0.0726, 0.2448], ["Sc", 0.731, 0.5451, 0.977], ["Mg", 0.1741, 0.3847, 0.8393], ["Sc", 0.5708, 0.3325, 0.927], ["O", 0.744, 0.6569, 0.8488], ["Sc", 0.8624, 0.8314, 0.3956], ["O", 0.275, 0.532, 0.8453], ["O", 0.0507, 0.9971, 0.6075], ["Sc", 0.3569, 0.5092, 0.3603], ["O", 0.2818, 0.1102, 0.646], ["O", 0.8876, 0.2374, 0.0594], ["Sc", 0.9018, 0.039, 0.7141], ["O", 0.4992, 0.6221, 0.4124], ["O", 0.8696, 0.7427, 0.5571], ["Sc", 0.5602, 0.9944, 0.2449], ["O", 0.3107, 0.3227, 0.7409], ["O", 0.378, 0.7434, 0.9827], ["Sc", 0.6179, 0.6898, 0.3026], ["O", 0.6229, 0.7788, 0.6626], ["O", 0.2964, 0.9821, 0.3765], ["O", 0.329, 0.1073, 0.9154], ["O", 0.5656, 0.044, 0.4293], ["O", 0.994, 0.3722, 0.8467], ["Mg", 0.7216, 0.2512, 0.1262], ["Sc", 0.282, 0.1587, 0.3134], ["O", 0.7393, 0.378, 0.878], ["Sc", 0.029, 0.8153, 0.6076], ["Mg", 0.6604, 0.1173, 0.7195], ["Sc", 0.0025, 0.4024, 0.0412], ["O", 0.4874, 0.8144, 0.2516], ["Mg", 0.6617, 0.0184, 0.9712], ["Mg", 0.4241, 0.1575, 0.0719], ["Sc", 0.0855, 0.6921, 0.3286], ["O", 0.5369, 0.5235, 0.9135], ["O", 0.691, 0.4249, 0.1275], ["O", 0.9368, 0.2251, 0.4189], ["O", 0.2893, 0.892, 0.788], ["Mg", 0.2522, 0.2779, 0.5677], ["O", 0.6832, 0.8252, 0.3913], ["O", 0.0479, 0.8395, 0.4225], ["Sc", 0.3923, 0.0365, 0.5241], ["Mg", 0.7938, 0.7599, 0.7219], ["O", 0.1447, 0.6892, 0.6469], ["O", 0.1047, 0.3847, 0.5814], ["O", 0.7525, 0.0246, 0.6021], ["O", 0.8687, 0.0035, 0.3962], ["Mg", 0.1671, 0.0294, 0.7389], ["Mg", 0.068, 0.9255, 0.1581], ["O", 0.3897, 0.2085, 0.4656], ["Mg", 0.166, 0.1431, 0.0024], ["Sc", 0.3774, 0.5679, 0.9942], ["O", 0.2632, 0.1927, 0.1453], ["O", 0.0291, 0.0885, 0.8403], ["O", 0.9267, 0.8657, 0.7591], ["O", 0.726, 0.1853, 0.2857], ["Sc", 0.0633, 0.3555, 0.3976], ["O", 0.5588, 0.2591, 0.7651], ["Sc", 0.8739, 0.2327, 0.8806], ["O", 0.1397, 0.5214, 0.0794], ["Sc", 0.7071, 0.3716, 0.681], ["Mg", 0.9605, 0.3686, 0.6731], ["O", 0.842, 0.2323, 0.6913], ["Sc", 0.5323, 0.812, 0.0607], ["Sc", 0.6284, 0.9151, 0.5356], ["O", 0.1421, 0.7679, 0.1836], ["O", 0.1129, 0.7483, 0.9047], ["Sc", 0.3105, 0.925, 0.9727], ["O", 0.5073, 0.3987, 0.3393], ["Mg", 0.0149, 0.9027, 0.9122], ["Mg", 0.8655, 0.5764, 0.4974], ["O", 0.3285, 0.4799, 0.5466], ["Mg", 0.164, 0.5513, 0.543], ["O", 0.4241, 0.3492, 0.0407], ["Mg", 0.4939, 0.6839, 0.5696], ["O", 0.0231, 0.5446, 0.4219], ["O", 0.8914, 0.7069, 0.2628], ["O", 0.151, 0.9722, 0.0149], ["O", 0.384, 0.5344, 0.1728], ["Sc", 0.3974, 0.1674, 0.7665], ["O", 0.736, 0.5525, 0.3754], ["O", 0.5102, 0.0275, 0.6796], ["Sc", 0.5454, 0.2298, 0.3832], ["O", 0.6618, 0.2941, 0.5163], ["O", 0.8331, 0.474, 0.626], ["O", 0.4417, 0.9715, 0.09], ["O", 0.7723, 0.0757, 0.8506], ["Sc", 0.2565, 0.3764, 0.1303], ["O", 0.6624, 0.6777, 0.1198], ["O", 0.6026, 0.1802, 0.0184], ["Mg", 0.9245, 0.1948, 0.2348], ["O", 0.5618, 0.8878, 0.8966], ["O", 0.1577, 0.196, 0.4361], ["Mg", 0.7998, 0.7945, 0.1225], ["O", 0.4721, 0.152, 0.2417], ["O", 0.8964, 0.5582, 0.056], ["O", 0.6784, 0.9258, 0.1217], ["Sc", 0.0531, 0.6815, 0.0526], ["O", 0.4204, 0.6772, 0.7278], ["Sc", 0.2407, 0.7085, 0.7938], ["Sc", 0.8379, 0.5173, 0.2294], ["O", 0.9449, 0.843, 0.0565]]}, "structure_after_r2scan": {"lattice_angstrom": [[11.303, 0.13, 0.07], [0.13, 11.024, -0.111], [0.07, -0.111, 11.402]], "sites_fractional": [["O", 0.4361, 0.8493, 0.533], ["Mg", 0.5199, 0.4154, 0.1763], ["O", 0.1569, 0.3192, 0.9979], ["O", 0.9566, 0.3816, 0.2333], ["Mg", 0.617, 0.469, 0.4675], ["O", 0.5748, 0.5123, 0.6417], ["Sc", 0.7868, 0.1538, 0.4546], ["Sc", 0.3618, 0.8045, 0.3727], ["Sc", 0.0468, 0.0494, 0.4177], ["Sc", 0.4006, 0.4744, 0.7093], ["O", 0.2338, 0.3818, 0.3189], ["Mg", 0.5889, 0.6364, 0.7811], ["O", 0.2526, 0.6618, 0.3927], ["Sc", 0.4662, 0.867, 0.7463], ["O", 0.0527, 0.0751, 0.2439], ["Sc", 0.7299, 0.5457, 0.9746], ["Mg", 0.1751, 0.3865, 0.8429], ["Sc", 0.5737, 0.3337, 0.9287], ["O", 0.7414, 0.6599, 0.8493], ["Sc", 0.8675, 0.8247, 0.3901], ["O", 0.2796, 0.531, 0.8536], ["O", 0.0484, 0.9948, 0.6022], ["Sc", 0.3616, 0.5075, 0.3672], ["O", 0.2795, 0.1059, 0.6484], ["O", 0.8877, 0.2364, 0.0572], ["Sc", 0.8967, 0.0347, 0.7071], ["O", 0.4964, 0.6327, 0.4122], ["O", 0.868, 0.7416, 0.5509], ["Sc", 0.5516, 0.9953, 0.2421], ["O", 0.3049, 0.3237, 0.7366], ["O", 0.3779, 0.7422, 0.9925], ["Sc", 0.6187, 0.6877, 0.3009], ["O", 0.6222, 0.7784, 0.6621], ["O", 0.3107, 0.9827, 0.3722], ["O", 0.3351, 0.1111, 0.9195], ["O", 0.5639, 0.0414, 0.4263], ["O", 0.9969, 0.3684, 0.8478], ["Mg", 0.7217, 0.245, 0.1253], ["Sc", 0.2885, 0.1646, 0.3155], ["O", 0.7399, 0.3771, 0.8746], ["Sc", 0.0279, 0.8105, 0.5995], ["Mg", 0.6573, 0.1224, 0.7142], ["Sc", 0.0008, 0.3972, 0.0442], ["O", 0.4914, 0.8135, 0.2498], ["Mg", 0.658, 0.016, 0.9636], ["Mg", 0.4257, 0.1621, 0.0723], ["Sc", 0.0938, 0.6824, 0.3164], ["O", 0.5395, 0.5263, 0.9124], ["O", 0.6854, 0.4221, 0.1234], ["O", 0.9391, 0.2257, 0.4223], ["O", 0.2855, 0.8915, 0.7925], ["Mg", 0.2467, 0.2713, 0.5716], ["O", 0.6884, 0.8228, 0.3862], ["O", 0.0496, 0.8315, 0.4178], ["Sc", 0.3935, 0.0377, 0.5232], ["Mg", 0.7953, 0.7507, 0.7166], ["O", 0.1458, 0.6894, 0.6503], ["O", 0.105, 0.3858, 0.5802], ["O", 0.7498, 0.0251, 0.5964], ["O", 0.8728, 0.0001, 0.3935], ["Mg", 0.1614, 0.0253, 0.7344], ["Mg", 0.0653, 0.9306, 0.1489], ["O", 0.3904, 0.2141, 0.4699], ["Mg", 0.1756, 0.1479, 0.011], ["Sc", 0.383, 0.5625, 0.9976], ["O", 0.2658, 0.1979, 0.1496], ["O", 0.019, 0.0856, 0.8334], ["O", 0.9265, 0.8595, 0.7527], ["O", 0.7324, 0.1903, 0.2869], ["Sc", 0.0647, 0.3539, 0.3998], ["O", 0.5516, 0.2682, 0.7655], ["Sc", 0.8779, 0.2268, 0.878], ["O", 0.126, 0.5228, 0.1051], ["Sc", 0.7109, 0.3767, 0.6845], ["Mg", 0.9632, 0.3697, 0.6764], ["O", 0.8434, 0.233, 0.6918], ["Sc", 0.5308, 0.8105, 0.0618], ["Sc", 0.6302, 0.9102, 0.5327], ["O", 0.1362, 0.7718, 0.1774], ["O", 0.1071, 0.7411, 0.9067], ["Sc", 0.3132, 0.9257, 0.9738], ["O", 0.5158, 0.4026, 0.3447], ["Mg", 0.0115, 0.902, 0.9075], ["Mg", 0.8692, 0.5716, 0.4938], ["O", 0.3354, 0.4926, 0.5526], ["Mg", 0.1662, 0.5524, 0.5425], ["O", 0.4226, 0.3555, 0.037], ["Mg", 0.489, 0.6769, 0.5746], ["O", 0.0284, 0.5452, 0.4232], ["O", 0.8949, 0.7015, 0.252], ["O", 0.1499, 0.9763, 0.0083], ["O", 0.3812, 0.5303, 0.1802], ["Sc", 0.3943, 0.1683, 0.7681], ["O", 0.7395, 0.5508, 0.3743], ["O", 0.5089, 0.0328, 0.6776], ["Sc", 0.5478, 0.23, 0.3904], ["O", 0.6637, 0.2929, 0.5215], ["O", 0.8354, 0.4787, 0.6273], ["O", 0.4361, 0.9741, 0.0971], ["O", 0.7661, 0.075, 0.8439], ["Sc", 0.2529, 0.3855, 0.1391], ["O", 0.6655, 0.6769, 0.1193], ["O", 0.602, 0.1797, 0.0184], ["Mg", 0.9215, 0.1974, 0.2371], ["O", 0.5466, 0.8901, 0.897], ["O", 0.1603, 0.1904, 0.4369], ["Mg", 0.797, 0.7992, 0.1225], ["O", 0.477, 0.1661, 0.2416], ["O", 0.8924, 0.5528, 0.0512], ["O", 0.6722, 0.9293, 0.1163], ["Sc", 0.0431, 0.6827, 0.0543], ["O", 0.4192, 0.6788, 0.7337], ["Sc", 0.2379, 0.7069, 0.7971], ["Sc", 0.8331, 0.515, 0.223], ["O", 0.9388, 0.85, 0.053]]}, "run_times": ["r²SCAN and HSE06 on the channel's crystal in our DFT code (4 atoms): 11 s on 16 vCPUs (Intel Xeon).", "melt, quench and vibrations of the glass with PET-MAD, 6 runs (115 atoms): 2,374 to 2,617 s each on 4 vCPUs (AMD EPYC).", "r²SCAN relaxation of the glass in our DFT code, 6 runs (115 atoms): 91 to 563 s each on 16 vCPUs (AMD EPYC, Intel Xeon).", "levels of the glass in our DFT code, once with HSE06 and twice with dielectric-dependent PBE0, 6 runs (115 atoms): 310 to 725 s each on 16 vCPUs (AMD EPYC, Intel Xeon).", "melt and quench of the insulator on the channel with PET-MAD, 10 runs (292 atoms): 1,221 to 3,760 s each on 16 vCPUs (AMD EPYC).", "r²SCAN relaxation of the stack in our DFT code, 10 runs (382 atoms): 270 to 873 s each on 16 vCPUs (AMD EPYC, Intel Xeon)."]}